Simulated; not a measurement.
{"series": "Competing phases: rutile TiO₂ with 1 Ba for Ti in 8 formula units, made neutral, in the lowest arrangement found, stress-free", "what_changes": "what makes it neutral", "about": "These values are gathered from the members' own records, and the series may have further members that aren't given here. A pair of members is compared in the methods that have both. The methods disagree on it if two put it in opposite orders, each by more than any stated margin, and it's otherwise too close to tell if one is within that margin. Signs are counted likewise. A percentage is null where the mean size is within the margin. Agreement between methods doesn't show that they're right.", "quantities": [{"quantity": "the anatase phase's energy over the rutile one's, in meV per formula unit", "methods_and_checks": ["DFT in VASP at 0 K, in small ordered cells, from structures that the learned potential PET-MAD proposed. Each functional has its own relaxations, but for HSE06, which is on the r²SCAN+rVV10 structures. Of the checks against measurements that bear on such cells, r²SCAN+rVV10 passed none and missed 1, as the members' records say. A doped cell is one arrangement in one shape of cell, either of which can decide the sign of a change. Every method here puts undoped anatase, brookite and α-PbO₂-type TiO₂ below rutile, though all three are measured to lie above it."], "members": [{"member": "1 O vacancy", "note": "From some starts the learned potential relaxed the rutile cell into another structure, which it put about 136 meV per formula unit lower, so that cell is probably only metastable. The rutile cell is partly rebuilt, since its framework has 3 bonds that the ideal phase lacks. From some starts the learned potential relaxed the anatase cell into another structure, which it put about 12 meV per formula unit lower, so that cell is probably only metastable. The anatase cell is partly rebuilt, since its framework has 4 bonds that the ideal phase lacks.", "r²SCAN+rVV10": -97.4, "PBEsol": -90.7, "LDA": -95.5, "HSE06": -108.9}, {"member": "2 F for O", "note": "The rutile cell is partly rebuilt, since its framework has 4 bonds that the ideal phase lacks.", "r²SCAN+rVV10": -141.7, "PBEsol": -144.4, "LDA": -152.0, "HSE06": -173.6}, {"member": "2 Ta for Ti", "note": "As the cell repeats, its added Ta and Ba atoms form endless rows of sites under 4.7 Å apart, with the arrangement that is lowest in r²SCAN+rVV10 and the LDA. As the cell repeats, its added Ta and Ba atoms form an endless network of sites under 4.7 Å apart, with the arrangement that is lowest in PBEsol. The rutile cell ends in another form in PBEsol than in r²SCAN+rVV10 and the LDA, so their values are for different structures, in which some distances differ by about 1.0 Å or more, even at one volume. From some starts the learned potential relaxed the rutile cell into another structure, which it put about 47 meV per formula unit lower, so that cell is probably only metastable. The rutile cell is partly rebuilt, since in r²SCAN+rVV10 and the LDA its framework has 3 bonds that the ideal phase lacks. The rutile cell is partly rebuilt, since in PBEsol its framework has 2 bonds that the ideal phase lacks. The functionals end in different forms of the rutile cell, whose framework's bonds number 47 in r²SCAN+rVV10, 45 in PBEsol and 48 in the LDA. HSE06's energy for the rutile cell isn't for the form that r²SCAN+rVV10 kept, but for another of that functional's relaxed forms, which HSE06 puts 8 meV per formula unit lower.", "r²SCAN+rVV10": -135.9, "PBEsol": -121.1, "LDA": -144.8, "HSE06": -143.2}, {"member": "2 interstitial H", "note": "The rutile cell is partly rebuilt, since its framework has 3 bonds that the ideal phase lacks. The anatase cell ends in a different form in each functional, so their values are for different structures, in which some distances differ by about 2.0 Å or more, even at one volume.", "r²SCAN+rVV10": -93.4, "PBEsol": -106.5, "LDA": -117.5, "HSE06": -120.7}], "agreement": {"margin": 1.5, "all methods": {"on_each_member's_sign": {"agree": 4, "disagree": 0}, "on_each_pair's_order": {"agree": 5, "disagree": 1}}, "PBEsol against r²SCAN+rVV10": {"on_each_member's_sign": {"agree": 4, "disagree": 0}, "on_each_pair's_order": {"agree": 5, "disagree": 1}, "mean_difference": 1.43, "mean_absolute_difference_as_percent_of_the_mean_size": 8.0, "mean_absolute_difference_in_changes_between_members_as_percent_of_their_mean_size": 50.8}, "LDA against r²SCAN+rVV10": {"on_each_member's_sign": {"agree": 4, "disagree": 0}, "on_each_pair's_order": {"agree": 5, "disagree": 1}, "mean_difference": -10.4, "mean_absolute_difference_as_percent_of_the_mean_size": 9.6, "mean_absolute_difference_in_changes_between_members_as_percent_of_their_mean_size": 43.3}, "HSE06 against r²SCAN+rVV10": {"on_each_member's_sign": {"agree": 4, "disagree": 0}, "on_each_pair's_order": {"agree": 5, "disagree": 1}, "mean_difference": -19.5, "mean_absolute_difference_as_percent_of_the_mean_size": 16.7, "mean_absolute_difference_in_changes_between_members_as_percent_of_their_mean_size": 48.9}}}, {"quantity": "the α-PbO₂-type phase's energy over the rutile one's, in meV per formula unit", "methods_and_checks": ["DFT in VASP at 0 K, in small ordered cells, from structures that the learned potential PET-MAD proposed. Each functional has its own relaxations, but for HSE06, which is on the r²SCAN+rVV10 structures. Of the checks against measurements that bear on such cells, r²SCAN+rVV10 passed none and missed 1, as the members' records say. A doped cell is one arrangement in one shape of cell, either of which can decide the sign of a change. Every method here puts undoped anatase, brookite and α-PbO₂-type TiO₂ below rutile, though all three are measured to lie above it."], "members": [{"member": "1 O vacancy", "note": "From some starts the learned potential relaxed the rutile cell into another structure, which it put about 136 meV per formula unit lower, so that cell is probably only metastable. The rutile cell is partly rebuilt, since its framework has 3 bonds that the ideal phase lacks. The α-PbO₂-type cell is partly rebuilt, since its framework has 7 bonds that the ideal phase lacks. The α-PbO₂-type cell is at the edge of what counts as that phase, since in r²SCAN+rVV10, PBEsol and the LDA its bonds or its shape have changed by more than the search itself allowed.", "r²SCAN+rVV10": -183.3, "PBEsol": -112.5, "LDA": -162.9, "HSE06": -86.2}, {"member": "2 F for O", "note": "The rutile cell is partly rebuilt, since its framework has 4 bonds that the ideal phase lacks. From some starts the learned potential relaxed the α-PbO₂-type cell into another structure, which it put about 16 meV per formula unit lower, so that cell is probably only metastable. The α-PbO₂-type cell is partly rebuilt, since its framework has 6 bonds that the ideal phase lacks.", "r²SCAN+rVV10": -59.9, "PBEsol": -36.9, "LDA": -50.0, "HSE06": -36.8}, {"member": "2 Ta for Ti", "note": "As the cell repeats, its added Ta and Ba atoms form endless rows of sites under 4.7 Å apart, with the arrangement that is lowest in r²SCAN+rVV10 and the LDA. As the cell repeats, its added Ta and Ba atoms form an endless network of sites under 4.7 Å apart, with the arrangement that is lowest in PBEsol. The rutile cell ends in another form in PBEsol than in r²SCAN+rVV10 and the LDA, so their values are for different structures, in which some distances differ by about 1.0 Å or more, even at one volume. From some starts the learned potential relaxed the rutile cell into another structure, which it put about 47 meV per formula unit lower, so that cell is probably only metastable. The rutile cell is partly rebuilt, since in r²SCAN+rVV10 and the LDA its framework has 3 bonds that the ideal phase lacks. The rutile cell is partly rebuilt, since in PBEsol its framework has 2 bonds that the ideal phase lacks. The functionals end in different forms of the rutile cell, whose framework's bonds number 47 in r²SCAN+rVV10, 45 in PBEsol and 48 in the LDA. The α-PbO₂-type cell is partly rebuilt, since its framework has 4 bonds that the ideal phase lacks. HSE06's energy for the rutile cell isn't for the form that r²SCAN+rVV10 kept, but for another of that functional's relaxed forms, which HSE06 puts 8 meV per formula unit lower.", "r²SCAN+rVV10": -123.1, "PBEsol": -78.8, "LDA": -128.5, "HSE06": -48.8}], "agreement": {"margin": 1.5, "all methods": {"on_each_member's_sign": {"agree": 3, "disagree": 0}, "on_each_pair's_order": {"agree": 3, "disagree": 0}}, "PBEsol against r²SCAN+rVV10": {"on_each_member's_sign": {"agree": 3, "disagree": 0}, "on_each_pair's_order": {"agree": 3, "disagree": 0}, "mean_difference": 46.0, "mean_absolute_difference_as_percent_of_the_mean_size": 37.7, "mean_absolute_difference_in_changes_between_members_as_percent_of_their_mean_size": 38.7}, "LDA against r²SCAN+rVV10": {"on_each_member's_sign": {"agree": 3, "disagree": 0}, "on_each_pair's_order": {"agree": 3, "disagree": 0}, "mean_difference": 8.3, "mean_absolute_difference_as_percent_of_the_mean_size": 9.7, "mean_absolute_difference_in_changes_between_members_as_percent_of_their_mean_size": 20.9}, "HSE06 against r²SCAN+rVV10": {"on_each_member's_sign": {"agree": 3, "disagree": 0}, "on_each_pair's_order": {"agree": 3, "disagree": 0}, "mean_difference": 64.8, "mean_absolute_difference_as_percent_of_the_mean_size": 53.1, "mean_absolute_difference_in_changes_between_members_as_percent_of_their_mean_size": 60.0}}}]}